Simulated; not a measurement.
{"property": "charge levels of a point defect", "host": "Hf₀.₅Zr₀.₅O₂ in hafnia's polar orthorhombic form, with Hf and Zr in alternate (001) planes", "formula": "HfZrO4", "space_group": "Pc", "defect": "Al on a site of Zr", "symbol": "Al_Zr", "method": "The defects' values and the gaps are calculated by DFT, and not measured. The main ones are the hybrid HSE06's, with PBE0's and r²SCAN's beside them where those were obtained. The program is the DFT code, a plane-wave PAW code, at 420 eV, with one mean-value k-point in each supercell. In every functional the cell is held at r²SCAN's lattice, and the host's sites and the distances between them are r²SCAN's. At each charge r²SCAN relaxed many starts in the small cell (sites, bonds made or broken, spins and random moves), and the best of those in the main cell. HSE06 then relaxed the best few at the charges that might be stable, with further starts where a carrier might settle on one atom. PBE0, whose gap is wider, relaxed HSE06's lowest states again. Charged cells have Kumagai and Oba's correction (Phys. Rev. B 89, 195205), by our own code, with the static permittivity. Band edges are the perfect crystal's in the same functional, a hybrid's from a coarse mesh plus r²SCAN's change to a fine one, and they aren't shifted to the measured gap. As a check of the size, r²SCAN's lowest structures were relaxed again in the large cell. There is no spin–orbit coupling, dispersion term or vibrational energy. Each run's spin is collinear and fixed. Open shells with no net spin were tried only on dangling bonds in a covalent crystal, or where some moments had turned over by themselves. Holes on separate anions were mostly tried only with parallel spins, so their net spin is undecided.", "known_error": "Against 60 measured levels of pairs, most of them in Si and none a deep one in an oxide, this method's HSE06 missed by 0.09 eV on average and by at most 0.42, so close levels or spins may be in the wrong order, and 14 of the 60 came out metastable or at or beyond a band's edge. Against 18 measured binding energies HSE06 missed by 0.21 eV on average and by at most 0.74, nearly always binding too strongly. Other functionals' values weren't checked against measurements. Levels in wide-gap oxides and nitrides are probably less sure, since they move with the share of exact exchange. The large cell moved about 95% of r²SCAN's levels and bindings by 0.09 eV or less, though it tends to move a layered host's further. Searching 61 defects again, with three times the random moves, found a lower state in HSE06 for 5 of them, by 0.2 to 0.5 eV, and at 7 of 183 stable charges.", "definitions": "Each charge has the lowest sites, shape and spin that were found for it, so a level may join states on unlike sites. Levels are thermodynamic. Stable charges, structures and unlabelled values are HSE06's. A level at or just beyond an edge is of a localised state, and may lie inside the real gap, above all where HSE06's is too narrow. Another functional's values are for the same charges, from its own valence band, and may lie outside its own gap. They're left out where no such state was obtained in it, or its lowest isn't counted. A state isn't counted if a carrier has over 30% of its weight spread on the far half of the atoms, so shallow, hydrogen-like levels are missing, and such a donor or acceptor shows as charged across the gap. Nor is one in which the host breaks down at an extreme charge, by joining its anions with more holes than the parts bring or by further atoms leaving their sites, though most that have a milder charge's shape do count, as do most pairs with v_O at +2. Such states weren't searched in full. A state's energy is its cell's less the perfect cell's, with its electrons exchanged at the valence band's top and no reservoir for its atoms. Its nearest atoms are in Å from its middle. An atom's moment is the spin in its share of the cell, which can be a neighbour's dangling bond's. A small v is a vacancy.", "notes_with_values_in_HSE06_unless_they_name_another_method": ["At charges of +5 and above the search is much less sure in this polar host. In HSE06, like defects in polar HfO₂ and Hf₀.₅Zr₀.₅O₂ differed there by up to 2 eV.", "Some of these results are doubtful; see the notes after them."], "band_gap_eV": {"HSE06": 5.58, "PBE0": 6.35, "r2SCAN": 4.47}, "stable_charges_in_HSE06": [1, 0, -1], "charge_transition_levels": [{"transition": "(+1/0)", "above_valence_band_eV": {"HSE06": 0.52, "PBE0": 0.9, "r2SCAN": -0.1, "r2SCAN_in_the_large_cell": -0.11}, "below_conduction_band_in_HSE06_eV": 5.06}, {"transition": "(0/-1)", "above_valence_band_eV": {"HSE06": 1.02, "PBE0": 1.4, "r2SCAN": 0.35, "r2SCAN_in_the_large_cell": 0.35}, "below_conduction_band_in_HSE06_eV": 4.56}], "states": [{"method": "HSE06", "charge": 1, "stable_for_fermi_levels_eV": [0.0, 0.52], "net_spin_μB": 2, "structure": "One Al lies 0.30 Å from a 7-fold site of Zr, with 6 O at 1.90 to 2.03 Å. Its largest moments, in μB, are 0.82 on O, 0.81 on O and 0.16 on O.", "energy_eV": {"HSE06": 3652.94}, "of_which_Kumagai_Oba_correction_eV": -0.094, "nearest_atoms": ["Al 0.00 0.00 0.00", "O -0.70 1.17 -1.32", "O 1.43 0.80 1.02", "O 0.96 -1.46 -0.85", "O -1.41 -1.13 -0.74", "O -1.07 1.15 1.16", "O -0.30 -1.16 1.63", "O 1.98 1.04 -1.53"], "next_state_found": {"method": "HSE06", "higher_by_eV": {"HSE06": 0.04}, "net_spin_μB": 2, "structure": "One Al lies 0.36 Å from a 7-fold site of Zr, with 5 O at 1.84 to 1.95 Å. Its largest moments, in μB, are 0.90 on O, 0.61 on O and 0.35 on O."}}, {"method": "HSE06", "charge": 0, "stable_for_fermi_levels_eV": [0.52, 1.02], "net_spin_μB": 1, "structure": "One Al lies 0.36 Å from a 7-fold site of Zr, with 6 O at 1.91 to 2.00 Å. Its largest moments, in μB, are 0.82 on O and 0.11 on O.", "energy_eV": {"HSE06": 3653.461}, "of_which_Kumagai_Oba_correction_eV": 0, "nearest_atoms": ["Al 0.00 0.00 0.00", "O -0.32 -1.05 1.57", "O -1.05 1.26 1.04", "O 1.49 0.91 0.88", "O 0.99 -1.41 -0.94", "O -1.43 -1.06 -0.89", "O -0.67 1.22 -1.43", "O 2.02 1.13 -1.67"], "next_state_found": {"method": "HSE06", "higher_by_eV": {"HSE06": 0.41}, "net_spin_μB": 1, "structure": "One Al lies on a 7-fold site of Zr, with 6 O at 1.90 to 2.19 Å. Its largest moments, in μB, are 0.81 on O."}}, {"method": "HSE06", "charge": -1, "stable_for_fermi_levels_eV": [1.02, 5.58], "net_spin_μB": 0, "structure": "One Al lies on a 7-fold site of Zr, with 6 O at 1.90 to 2.11 Å.", "energy_eV": {"HSE06": 3654.479}, "of_which_Kumagai_Oba_correction_eV": 0.227, "nearest_atoms": ["Al 0.00 0.00 0.00", "O -0.40 -0.90 1.62", "O 1.01 -1.40 -0.85", "O -1.57 -0.88 -0.83", "O 1.45 1.04 0.95", "O -0.71 1.35 -1.37", "O -1.10 1.43 1.10", "O 1.97 1.32 -1.60"], "next_state_found": {"method": "HSE06", "higher_by_eV": {"HSE06": 0.48}, "net_spin_μB": 0, "structure": "One Al lies between the sites, with 4 O at 1.75 to 1.92 Å. A 7-fold site of Zr is empty, 1.06 Å from the Al."}}], "search": {"charges_tried": [-7, -6, -5, -4, -3, -2, -1, 0, 1, 2], "r2SCAN_relaxations_in_the_small_cell": 694, "r2SCAN_relaxations_in_the_main_cell": 51, "HSE06_relaxations": 32}, "host_crystal": {"lattice": "relaxed in r²SCAN", "primitive_cell_Å": ["0.0000 5.0513 0.0000", "-0.0078 0.0000 5.0786", "5.2656 0.0000 -0.0080"], "atoms_Å": ["Hf 0.1747 1.1744 0.0010", "Zr 5.1052 3.8692 2.5347", "Zr 2.4724 1.1821 2.5387", "Hf 2.8075 3.8769 -0.0031", "O 0.6838 2.1651 1.8207", "O 4.5383 2.8609 4.3656", "O 1.9054 2.1904 4.3696", "O 3.3166 2.8862 1.8166", "O 1.2180 4.8622 3.8199", "O 4.0558 0.1906 1.2611", "O 1.4230 4.8608 1.2651", "O 3.8508 0.1891 3.8159"], "static_permittivity_in_r2SCAN_xx_yy_zz": [20.5, 25.8, 24.5], "supercells": {"small": {"atoms": 96, "nearest_image_Å": 10.5}, "main": {"atoms": 144, "nearest_image_Å": 12.5, "matrix": [[-2, 1, -1], [1, -2, -1], [-1, -2, 1]], "k_point": [0.188, 0.187, -0.25]}, "large": {"atoms": 312, "nearest_image_Å": 16}}}, "notes_on_the_results": {"notes_with_values_in_HSE06_unless_they_name_another_method": ["As the cell gives it, Al_Zr would also take the charge -5 within 0.5 eV of the conduction band. That isn't counted, as those electrons may be the host's own, and so may those of any level as near to that band.", "Al_Zr(+1) has a state in which atoms of the host have joined or left their sites to take the further holes, which isn't counted. It would lie under the less positive charges for a Fermi level below 1.30 eV. The state that is given lies 1.07 eV above it.", "Al_Zr(+2) has a state in which atoms of the host have joined or left their sites to take the further holes, which isn't counted. It would lie under the less positive charges for a Fermi level below 1.14 eV.", "In HSE06 the host traps a hole by itself, 0.34 eV from the band's edge, so a further one that a defect holds no more than 0.05 eV deeper isn't counted."]}, "run_times": ["search of many r²SCAN relaxations, four at a time, in the small cell, 10 runs (96 atoms): 672 to 4,387 s each on 16 vCPUs (AMD EPYC).", "r²SCAN relaxation, in the main cell, 52 runs: 68 to 524 s each on 8 vCPUs (AMD EPYC).", "HSE06 band edges, in the primitive cell (12 atoms): 27 s on 32 vCPUs (AMD EPYC).", "r²SCAN band edges, in the primitive cell, 2 runs (12 atoms): 9 to 48 s each on 32 vCPUs (AMD EPYC).", "HSE06 relaxation, in the main cell, 33 runs: 7 to 31 s each on one H100.", "r²SCAN relaxation, in the large cell: 78 s on 32 vCPUs (AMD EPYC).", "r²SCAN relaxation, in the large cell, 8 runs: 7 to 25 s each on one H100.", "PBE0 relaxation, in the main cell, 9 runs: 6 to 11 s each on one H100.", "PBE0 band edges, in the primitive cell (12 atoms): 24 s on 32 vCPUs (AMD EPYC)."]}